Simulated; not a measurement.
{"material": "VGe₂ on GaN(0001)", "family": "contacts to nitride semiconductors", "design": {"semiconductor": "GaN", "face": "(0001)", "contact": "VGe2"}, "name": "VGe₂ on GaN(0001)", "semiconductor": "GaN", "semiconductor_face": "(0001)", "contact": "VGe2", "contact_structure": "CrSi₂ type", "contact_space_group": "P6_222", "spin": "none, so any magnetic order is left out", "terminating_element": null, "segregated_element": null, "method": "Periodic cells of alternating semiconductor and contact, each with two interfaces and its own orientation of the contact, which takes the strain. The learned potential PET-MAD chose each cell's endings and arrangement. Our DFT code then relaxed all but the semiconductor's middle in r²SCAN (PAW, 480 eV). A barrier joins r²SCAN's Fermi level to the bulk's HSE06 band edges through the electrostatic potential in that middle, with spin–orbit coupling in the valence edge. It is the named face's, and the interface energy is the mean of that face's and the opposite one's. The interface energy is against the bulk semiconductor and the strained contact, whose strain energy is the learned potential's, at the chemical potentials given, which are in the middle of any range that is left free, and against the pure element for any added atoms. That with no reservoir has each cell at the potentials that favour it least, of those that the two crystals allow. A relaxation has settled once its forces are under 0.12 eV/Å and the next step promises under 0.03 eV, or once they are under 0.35 eV/Å and two steps have gained under 0.03 eV.", "check_against_measurements": {"summary": "This method failed its comparison with measurements on such contacts. Against published electron barriers of 13 contacts on GaN and AlN, it was 1.16 eV off (root mean square), though studies of n-type and p-type layers differ by more than that among themselves. Within one study, the difference between two contacts was 1.00 eV off, which is worse than the 0.42 eV of predicting none. AlGaN₂, BN, most compounds and interface energies are unchecked. That comparison came before the search was made to favour stoichiometric faces, and a rerun of most of its cases was still worse than predicting none. The calculated gaps of GaN and AlN are 3.15 and 5.61 eV, against a measured 3.43 (Liu et al., MRS Proceedings) and 6.02 (Physical Review B 82, 075208, 2010). So these values are this method's, and aren't known to be a real contact's.", "properties": {}}, "notes": ["on this polar face the barrier is rough, as the potential's slope in the semiconductor's middle is followed in a straight line to the face", "every interface is clean and at 0 K; the search lets the outer 3 to 4 Å of each crystal mix, which for a reactive metal can take up most or all of the contact, as that may be only 11 Å thick", "the search is short and can miss the lowest arrangement, and the barriers have no image lowering or band bending", "the k-mesh is shifted to leave out the zone's centre, so states at a band's very edge aren't sampled; a negative barrier means that the Fermi level lies in the band, and its size is rough", "VASP supplied the band edges' small steps from the k-mesh to the true extrema, and the spin–orbit shift", "in choosing the cells, any more or less N than a stoichiometric face has was priced at whichever end of the semiconductor's range of chemical potentials favours it least", "the search could add or remove outer atoms, so the element that meets the contact needn't be the one that usually ends this face"], "electron_barrier_eV": 1.15, "hole_barrier_eV": 2.0, "hse06_band_gap_eV": 3.15, "interface_energy_J_per_m2": 1.73, "interface_energy_with_no_reservoir_J_per_m2": 1.76, "values_are": "means over the cells", "cells_without_a_result": 0, "barrier_standard_error_eV": 0.19, "barrier_standard_error_is": "from the 0.27 eV by which such a contact's cells usually scatter", "chemical_potentials_against_the_elements_eV": {"Ga": -0.65, "N": -0.65, "V": -0.19, "Ge": -0.1}, "cells": [{"contact_face": "(0001)", "contact_strains_percent": [1.9, 1.9], "area_angstrom2": 61.6, "formula": "Ga63Ge45N63V24", "electron_barrier_eV": 1.05, "hole_barrier_eV": 2.1, "interface_energy_J_per_m2": 1.72, "rough_electron_barrier_at_the_opposite_face_eV": 0.65, "k_mesh": [4, 4, 1], "largest_force_eV_per_angstrom": 0.07, "relaxation_settled": true, "thickest_mixed_layer_angstrom": 0.0, "contact_atoms": 69, "contact_atoms_over_3.6_angstrom_from_the_semiconductors": 53, "structure_from_the_learned_potential": {"lattice_angstrom": [[-1.594, -8.284, 0.0], [6.377, -5.523, 0.0], [-1.597, 5.463, 40.777]], "species": ["Ge", "Ge", "V", "V", "Ge", "Ge", "V", "Ge", "V", "V", "V", "Ge", "Ge", "Ge", "Ge", "N", "N", "N", "N", "N", "N", "N", "Ga", "Ga", "Ga", "Ga", "Ga", "Ga", "Ga", "N", "N", "N", "N", "N", "N", "N", "Ga", "Ga", "Ga", "Ga", "Ga", "Ga", "Ga", "N", "N", "N", "N", "N", "N", "N", "Ga", "Ga", "Ga", "Ga", "Ga", "Ga", "Ga", "N", "N", "N", "N", "N", "N", "N", "Ga", "Ga", "Ga", "Ga", "Ga", "Ga", "Ga", "N", "N", "N", "N", "N", "N", "N", "Ga", "Ga", "Ga", "Ga", "Ga", "Ga", "Ga", "N", "N", "N", "N", "N", "N", "N", "Ga", "Ga", "Ga", "Ga", "Ga", "Ga", "Ga", "N", "N", "N", "N", "N", "N", "N", "Ga", "Ga", "Ga", "Ga", "Ga", "Ga", "Ga", "N", "N", "N", "N", "Ga", "N", "N", "N", "Ga", "Ga", "Ga", "Ga", "Ga", "Ga", "N", "N", "N", "N", "N", "N", "Ga", "Ga", "Ga", "Ga", "Ga", "Ga", "Ga", "N", "Ge", "Ge", "Ge", "Ge", "V", "Ge", "Ge", "V", "V", "Ge", "Ge", "Ge", "Ge", "Ge", "Ge", "V", "V", "V", "Ge", "Ge", "Ge", "Ge", "Ge", "Ge", "V", "V", "V", "Ge", "Ge", "Ge", "Ge", "Ge", "Ge", "V", "V", "V", "Ge", "Ge", "Ge", "Ge", "Ge", "Ge", "V", "V", "V", "Ge", "Ge", "Ge", "Ge", "Ge", "Ge", "V", "V", "V"], "cartesian_positions_angstrom": [[0.324, -1.828, -14.754], [2.832, -3.549, -14.7], [1.425, -9.174, -14.688], [0.129, -4.487, -14.629], [2.258, -6.656, -14.574], [-0.677, -7.08, -14.588], [4.754, -5.481, -14.491], [3.939, -9.66, -14.083], [2.919, -5.146, -12.702], [0.27, -0.317, -12.698], [1.556, -2.652, -12.689], [2.968, -11.47, -12.628], [5.124, -7.938, -12.638], [0.379, -5.644, -12.488], [1.183, -8.179, -12.483], [-1.585, -8.29, -10.762], [3.178, -5.506, -10.764], [3.198, -11.077, -10.7], [1.598, -2.756, -10.727], [4.793, -8.267, -10.706], [0.0, -5.519, -10.611], [1.618, -8.282, -10.616], [3.225, -9.224, -10.089], [4.773, -6.41, -10.084], [4.783, -11.992, -10.055], [3.177, -3.68, -10.039], [0.001, -3.659, -10.04], [-0.015, -9.216, -10.028], [1.637, -6.431, -9.991], [3.199, -9.21, -8.132], [4.78, -6.432, -8.134], [4.786, -11.973, -8.113], [3.187, -3.68, -8.108], [0.002, -3.676, -8.106], [-0.002, -9.206, -8.101], [1.608, -6.44, -8.073], [4.78, -8.275, -7.465], [3.195, -11.043, -7.459], [1.606, -8.293, -7.454], [-0.002, -5.52, -7.45], [6.373, -5.523, -7.452], [1.594, -2.762, -7.444], [3.201, -5.516, -7.439], [3.19, -11.044, -5.518], [1.597, -8.286, -5.515], [-0.001, -5.522, -5.512], [4.783, -8.28, -5.522], [3.194, -5.52, -5.506], [1.596, -2.762, -5.509], [0.0, -0.001, -5.514], [3.192, -3.679, -4.858], [0.002, -9.203, -4.861], [4.783, -11.965, -4.861], [3.192, -9.203, -4.862], [1.596, -6.443, -4.862], [-0.001, -3.68, -4.862], [4.786, -6.444, -4.858], [3.188, -3.682, -2.917], [0.0, -9.204, -2.917], [4.783, -11.965, -2.917], [3.188, -9.204, -2.917], [1.594, -6.443, -2.917], [0.0, -3.682, -2.917], [4.783, -6.443, -2.917], [3.188, -11.045, -2.277], [1.594, -8.284, -2.277], [0.0, -5.522, -2.277], [4.783, -8.284, -2.277], [3.188, -5.522, -2.277], [1.594, -2.761, -2.277], [0.0, 0.0, -2.277], [3.188, -11.045, -0.32], [1.594, -8.284, -0.32], [0.0, -5.522, -0.32], [4.783, -8.284, -0.32], [3.188, -5.522, -0.32], [1.594, -2.761, -0.32], [0.0, 0.0, -0.32], [3.188, -3.682, 0.32], [0.0, -9.204, 0.32], [4.783, -11.965, 0.32], [3.188, -9.204, 0.32], [1.594, -6.443, 0.32], [0.0, -3.682, 0.32], [4.783, -6.443, 0.32], [3.188, -3.682, 2.277], [0.0, -9.204, 2.277], [4.783, -11.965, 2.277], [3.188, -9.204, 2.277], [1.594, -6.443, 2.277], [0.0, -3.682, 2.277], [4.783, -6.443, 2.277], [3.188, -11.045, 2.917], [1.594, -8.284, 2.917], [0.0, -5.522, 2.917], [4.783, -8.284, 2.917], [3.188, -5.522, 2.917], [1.594, -2.761, 2.917], [0.0, 0.0, 2.917], [3.186, -11.044, 4.877], [1.594, -8.284, 4.878], [0.0, -5.522, 4.875], [4.782, -8.287, 4.876], [3.185, -5.523, 4.878], [1.592, -2.761, 4.875], [0.001, -0.0, 4.878], [3.186, -3.68, 5.503], [0.002, -9.207, 5.506], [4.783, -11.962, 5.501], [3.188, -9.203, 5.508], [1.589, -6.444, 5.507], [0.001, -3.682, 5.507], [4.781, -6.445, 5.497], [0.002, -3.682, 7.463], [3.185, -3.679, 7.462], [4.778, -6.447, 7.456], [4.781, -11.963, 7.46], [1.593, -8.283, 8.095], [0.006, -9.207, 7.475], [3.183, -9.201, 7.479], [1.584, -6.447, 7.478], [4.78, -13.807, 8.062], [3.185, -5.519, 8.067], [3.187, -11.047, 8.085], [4.79, -8.287, 8.094], [1.59, -2.767, 8.111], [-0.01, -5.513, 8.106], [-0.014, -0.015, 10.023], [3.178, -5.514, 10.033], [4.787, -8.28, 10.046], [3.196, -11.05, 10.051], [1.601, -2.764, 10.066], [-0.021, -5.523, 10.067], [4.766, -6.439, 10.639], [4.772, -11.994, 10.693], [3.202, -3.683, 10.71], [-0.024, -9.216, 10.692], [1.578, -6.411, 10.676], [3.214, -9.21, 10.696], [-0.002, -3.682, 10.866], [1.591, -8.278, 10.132], [4.25, -7.273, 13.138], [-0.64, -6.536, 13.148], [2.689, -2.856, 13.16], [1.961, -5.463, 13.131], [1.579, -8.29, 13.28], [3.799, -9.907, 13.132], [0.579, -0.995, 13.151], [4.732, -4.589, 13.376], [-0.006, -3.666, 13.497], [1.843, -6.88, 15.331], [1.317, -9.666, 15.346], [3.418, -11.432, 15.344], [4.484, -5.995, 15.369], [-0.304, -5.141, 15.417], [0.245, -2.225, 15.432], [-0.835, -7.83, 15.405], [2.345, -4.155, 15.408], [3.988, -8.699, 15.414], [5.032, -9.63, 17.556], [0.257, -8.718, 17.54], [3.436, -5.044, 17.535], [2.884, -7.815, 17.539], [4.457, -12.433, 17.532], [1.291, -3.24, 17.548], [2.361, -10.571, 17.539], [5.541, -6.88, 17.56], [0.778, -5.989, 17.551], [4.234, -7.348, 19.714], [-0.552, -6.452, 19.689], [2.636, -2.765, 19.688], [3.676, -10.109, 19.703], [0.492, -0.921, 19.713], [2.094, -5.501, 19.693], [-0.029, -3.661, 19.711], [1.567, -8.274, 19.702], [4.754, -4.598, 19.708], [1.302, -9.647, 21.83], [4.471, -5.969, 21.914], [-0.282, -5.024, 21.84], [0.255, -2.301, 21.914], [1.832, -6.894, 21.837], [3.42, -11.543, 21.856], [3.937, -8.712, 21.851], [-0.808, -7.825, 21.853], [2.366, -4.133, 21.847], [4.967, -9.6, 23.97], [0.296, -8.803, 24.049], [3.352, -5.018, 24.155], [2.827, -7.744, 24.052], [4.552, -12.485, 24.008], [1.389, -3.246, 24.133], [2.356, -10.578, 23.897], [5.549, -6.896, 24.054], [0.765, -5.964, 23.91]]}, "structure_relaxed_in_r2scan": {"lattice_angstrom": [[-1.594, -8.284, 0.0], [6.377, -5.523, 0.0], [-1.558, 5.325, 40.861]], "species": ["Ge", "Ge", "V", "V", "Ge", "Ge", "V", "Ge", "V", "V", "V", "Ge", "Ge", "Ge", "Ge", "N", "N", "N", "N", "N", "N", "N", "Ga", "Ga", "Ga", "Ga", "Ga", "Ga", "Ga", "N", "N", "N", "N", "N", "N", "N", "Ga", "Ga", "Ga", "Ga", "Ga", "Ga", "Ga", "N", "N", "N", "N", "N", "N", "N", "Ga", "Ga", "Ga", "Ga", "Ga", "Ga", "Ga", "N", "N", "N", "N", "N", "N", "N", "Ga", "Ga", "Ga", "Ga", "Ga", "Ga", "Ga", "N", "N", "N", "N", "N", "N", "N", "Ga", "Ga", "Ga", "Ga", "Ga", "Ga", "Ga", "N", "N", "N", "N", "N", "N", "N", "Ga", "Ga", "Ga", "Ga", "Ga", "Ga", "Ga", "N", "N", "N", "N", "N", "N", "N", "Ga", "Ga", "Ga", "Ga", "Ga", "Ga", "Ga", "N", "N", "N", "N", "Ga", "N", "N", "N", "Ga", "Ga", "Ga", "Ga", "Ga", "Ga", "N", "N", "N", "N", "N", "N", "Ga", "Ga", "Ga", "Ga", "Ga", "Ga", "Ga", "N", "Ge", "Ge", "Ge", "Ge", "V", "Ge", "Ge", "V", "V", "Ge", "Ge", "Ge", "Ge", "Ge", "Ge", "V", "V", "V", "Ge", "Ge", "Ge", "Ge", "Ge", "Ge", "V", "V", "V", "Ge", "Ge", "Ge", "Ge", "Ge", "Ge", "V", "V", "V", "Ge", "Ge", "Ge", "Ge", "Ge", "Ge", "V", "V", "V", "Ge", "Ge", "Ge", "Ge", "Ge", "Ge", "V", "V", "V"], "cartesian_positions_angstrom": [[0.295, -1.715, -14.777], [2.822, -3.424, -14.619], [1.402, -9.056, -14.721], [0.137, -4.358, -14.535], [2.183, -6.494, -14.676], [-0.634, -7.051, -14.614], [4.768, -5.394, -14.495], [3.859, -9.697, -14.099], [2.92, -5.183, -12.742], [0.275, -0.23, -12.718], [1.465, -2.484, -12.694], [3.102, -11.636, -12.646], [5.133, -7.898, -12.681], [0.395, -5.688, -12.453], [1.187, -8.153, -12.468], [-1.595, -8.287, -10.716], [3.164, -5.519, -10.738], [3.198, -11.099, -10.718], [1.585, -2.75, -10.731], [4.79, -8.269, -10.723], [0.002, -5.525, -10.579], [1.611, -8.288, -10.595], [3.224, -9.236, -10.122], [4.767, -6.41, -10.088], [4.785, -12.0, -10.034], [3.168, -3.688, -10.07], [-0.006, -3.655, -10.052], [-0.03, -9.21, -10.027], [1.641, -6.436, -9.973], [3.2, -9.221, -8.142], [4.778, -6.443, -8.117], [4.781, -11.978, -8.087], [3.183, -3.684, -8.109], [0.002, -3.68, -8.1], [-0.001, -9.212, -8.08], [1.604, -6.448, -8.047], [4.777, -8.285, -7.474], [3.187, -11.048, -7.467], [1.609, -8.304, -7.462], [-0.004, -5.524, -7.452], [6.371, -5.534, -7.451], [1.594, -2.769, -7.45], [3.2, -5.519, -7.444], [3.187, -11.047, -5.514], [1.599, -8.291, -5.51], [-0.002, -5.524, -5.504], [4.781, -8.286, -5.518], [3.193, -5.522, -5.5], [1.594, -2.767, -5.503], [-0.001, -0.006, -5.504], [3.19, -3.682, -4.864], [0.002, -9.208, -4.867], [4.781, -11.968, -4.868], [3.191, -9.208, -4.867], [1.595, -6.447, -4.87], [-0.003, -3.683, -4.867], [4.784, -6.448, -4.864], [3.188, -3.682, -2.917], [0.0, -9.204, -2.917], [4.783, -11.965, -2.917], [3.188, -9.204, -2.917], [1.594, -6.443, -2.917], [0.0, -3.682, -2.917], [4.783, -6.443, -2.917], [3.188, -11.045, -2.277], [1.594, -8.284, -2.277], [0.0, -5.522, -2.277], [4.783, -8.284, -2.277], [3.188, -5.522, -2.277], [1.594, -2.761, -2.277], [0.0, 0.0, -2.277], [3.188, -11.045, -0.32], [1.594, -8.284, -0.32], [0.0, -5.522, -0.32], [4.783, -8.284, -0.32], [3.188, -5.522, -0.32], [1.594, -2.761, -0.32], [0.0, 0.0, -0.32], [3.188, -3.682, 0.32], [0.0, -9.204, 0.32], [4.783, -11.965, 0.32], [3.188, -9.204, 0.32], [1.594, -6.443, 0.32], [0.0, -3.682, 0.32], [4.783, -6.443, 0.32], [3.188, -3.682, 2.277], [0.0, -9.204, 2.277], [4.783, -11.965, 2.277], [3.188, -9.204, 2.277], [1.594, -6.443, 2.277], [0.0, -3.682, 2.277], [4.783, -6.443, 2.277], [3.188, -11.045, 2.917], [1.594, -8.284, 2.917], [0.0, -5.522, 2.917], [4.783, -8.284, 2.917], [3.188, -5.522, 2.917], [1.594, -2.761, 2.917], [0.0, 0.0, 2.917], [3.187, -11.049, 4.869], [1.595, -8.29, 4.871], [-0.0, -5.527, 4.867], [4.781, -8.293, 4.868], [3.184, -5.526, 4.868], [1.595, -2.765, 4.867], [0.002, -0.004, 4.87], [3.188, -3.684, 5.507], [0.002, -9.212, 5.51], [4.782, -11.967, 5.505], [3.187, -9.211, 5.512], [1.59, -6.45, 5.505], [0.003, -3.687, 5.505], [4.78, -6.451, 5.495], [0.007, -3.69, 7.451], [3.188, -3.688, 7.458], [4.776, -6.458, 7.439], [4.781, -11.968, 7.456], [1.594, -8.292, 8.1], [0.002, -9.216, 7.467], [3.185, -9.217, 7.47], [1.587, -6.456, 7.459], [4.77, -13.816, 8.062], [3.186, -5.532, 8.071], [3.187, -11.06, 8.106], [4.794, -8.299, 8.095], [1.592, -2.778, 8.121], [-0.003, -5.521, 8.106], [-0.036, -0.022, 10.01], [3.178, -5.528, 10.019], [4.794, -8.298, 10.027], [3.201, -11.067, 10.075], [1.608, -2.775, 10.065], [-0.007, -5.527, 10.046], [4.752, -6.466, 10.653], [4.805, -12.002, 10.686], [3.193, -3.701, 10.744], [-0.037, -9.213, 10.667], [1.582, -6.425, 10.691], [3.219, -9.211, 10.704], [0.001, -3.69, 10.901], [1.592, -8.291, 10.096], [4.074, -7.115, 13.106], [-0.759, -6.711, 13.124], [2.783, -2.759, 13.235], [1.863, -5.386, 13.078], [1.582, -8.282, 13.33], [3.839, -9.758, 13.133], [0.746, -1.172, 13.087], [4.539, -4.525, 13.427], [-0.004, -3.627, 13.508], [1.852, -6.832, 15.338], [1.294, -9.622, 15.43], [3.443, -11.385, 15.378], [4.516, -5.978, 15.395], [-0.31, -5.119, 15.409], [0.249, -2.229, 15.477], [-0.841, -7.837, 15.405], [2.376, -4.14, 15.426], [4.006, -8.662, 15.421], [5.048, -9.628, 17.578], [0.252, -8.702, 17.593], [3.452, -5.036, 17.575], [2.877, -7.78, 17.57], [4.456, -12.4, 17.557], [1.302, -3.216, 17.593], [2.364, -10.556, 17.591], [5.549, -6.856, 17.594], [0.784, -5.974, 17.572], [4.228, -7.325, 19.772], [-0.557, -6.42, 19.736], [2.634, -2.74, 19.754], [3.694, -10.106, 19.748], [0.501, -0.918, 19.784], [2.102, -5.496, 19.746], [-0.028, -3.648, 19.763], [1.571, -8.255, 19.756], [4.769, -4.589, 19.754], [1.297, -9.632, 21.897], [4.457, -5.933, 21.965], [-0.298, -5.029, 21.912], [0.27, -2.302, 21.989], [1.847, -6.871, 21.908], [3.46, -11.513, 21.926], [3.936, -8.72, 21.917], [-0.804, -7.792, 21.926], [2.363, -4.123, 21.939], [4.988, -9.606, 24.036], [0.304, -8.755, 24.104], [3.397, -5.023, 24.267], [2.856, -7.724, 24.117], [4.546, -12.45, 24.118], [1.41, -3.223, 24.228], [2.35, -10.569, 23.965], [5.52, -6.866, 24.093], [0.77, -5.942, 24.014]]}}, {"contact_face": "(0001)", "contact_strains_percent": [1.9, 1.9], "area_angstrom2": 61.6, "formula": "Ga63Ge40N63V21", "electron_barrier_eV": 1.25, "hole_barrier_eV": 1.9, "interface_energy_J_per_m2": 1.73, "rough_electron_barrier_at_the_opposite_face_eV": 0.5, "k_mesh": [4, 4, 1], "largest_force_eV_per_angstrom": 0.103, "relaxation_settled": true, "thickest_mixed_layer_angstrom": 0.0, "contact_atoms": 61, "contact_atoms_over_3.6_angstrom_from_the_semiconductors": 45, "structure_from_the_learned_potential": {"lattice_angstrom": [[-1.594, 8.284, 0.0], [-6.377, -5.523, 0.0], [0.149, 3.952, 38.805]], "species": ["V", "V", "Ge", "Ge", "V", "Ge", "Ge", "Ge", "Ge", "V", "V", "V", "Ge", "Ge", "Ge", "Ge", "N", "N", "N", "N", "N", "N", "N", "Ga", "Ga", "Ga", "Ga", "Ga", "Ga", "Ga", "N", "N", "N", "N", "N", "N", "N", "Ga", "Ga", "Ga", "Ga", "Ga", "Ga", "Ga", "N", "N", "N", "N", "N", "N", "N", "Ga", "Ga", "Ga", "Ga", "Ga", "Ga", "Ga", "N", "N", "N", "N", "N", "N", "N", "Ga", "Ga", "Ga", "Ga", "Ga", "Ga", "Ga", "N", "N", "N", "N", "N", "N", "N", "Ga", "Ga", "Ga", "Ga", "Ga", "Ga", "Ga", "N", "N", "N", "N", "N", "N", "N", "Ga", "Ga", "Ga", "Ga", "Ga", "Ga", "Ga", "N", "N", "N", "N", "N", "N", "N", "Ga", "Ga", "Ga", "Ga", "Ga", "Ga", "Ga", "N", "N", "N", "N", "Ga", "N", "N", "N", "Ga", "Ga", "Ga", "Ga", "Ga", "Ga", "N", "N", "N", "N", "N", "N", "Ga", "Ga", "Ga", "Ga", "Ga", "Ga", "Ga", "N", "Ge", "Ge", "Ge", "Ge", "Ge", "Ge", "V", "V", "V", "Ge", "Ge", "V", "V", "Ge", "V", "Ge", "Ge", "Ge", "Ge", "Ge", "Ge", "Ge", "Ge", "Ge", "V", "V", "V", "Ge", "Ge", "Ge", "Ge", "Ge", "Ge", "V", "V", "V", "Ge", "Ge", "Ge", "Ge", "Ge", "Ge", "V", "V", "V"], "cartesian_positions_angstrom": [[-4.08, 5.583, -14.902], [-0.914, 1.995, -14.902], [-5.086, -1.623, -14.85], [-6.322, 3.82, -14.816], [-5.874, 1.127, -14.762], [-1.538, 4.75, -14.754], [-3.52, 2.808, -14.651], [-2.004, 7.519, -14.67], [-2.872, 0.199, -14.675], [-5.108, 3.128, -12.676], [-4.789, -2.875, -12.658], [-7.481, 3.167, -12.61], [-0.955, 2.858, -12.596], [-6.129, -0.257, -12.573], [-3.78, 5.371, -12.524], [-3.552, -0.602, -12.498], [-4.788, 2.762, -10.784], [-7.95, 2.776, -10.76], [-1.58, 2.775, -10.747], [-3.193, 5.519, -10.692], [-3.189, -0.028, -10.679], [-6.358, 0.003, -10.636], [-4.792, -2.74, -10.621], [-3.187, 1.845, -10.15], [-1.559, -0.903, -10.08], [-6.363, 1.844, -10.067], [-1.595, 4.605, -10.056], [-4.817, 4.589, -10.016], [-6.365, -3.676, -10.018], [-4.789, -0.939, -9.934], [-3.183, 1.844, -8.178], [-1.58, -0.919, -8.134], [-6.371, 1.845, -8.129], [-1.597, 4.604, -8.119], [-4.779, 4.594, -8.092], [-6.384, -3.684, -8.094], [-4.778, -0.916, -8.032], [-4.769, 2.748, -7.463], [-3.166, 0.016, -7.459], [-1.607, 2.762, -7.462], [-3.187, 5.528, -7.454], [-7.964, 2.758, -7.452], [-6.386, 0.01, -7.44], [-4.783, -2.771, -7.427], [-4.782, -2.765, -5.498], [-6.381, 0.004, -5.508], [-3.179, 0.006, -5.519], [-4.778, 2.756, -5.523], [0.003, -0.001, -5.516], [-1.598, 2.763, -5.523], [-3.188, 5.525, -5.517], [-6.38, -3.682, -4.86], [-1.596, 4.603, -4.86], [-4.778, -0.916, -4.864], [-6.374, 1.844, -4.858], [-1.591, -0.919, -4.86], [-3.185, 1.842, -4.858], [-4.779, 4.598, -4.861], [-6.377, -3.682, -2.917], [-1.594, 4.602, -2.917], [-4.783, -0.92, -2.917], [-6.377, 1.841, -2.917], [-1.594, -0.92, -2.917], [-3.188, 1.841, -2.917], [-4.783, 4.602, -2.917], [-4.783, -2.761, -2.277], [-6.377, 0.0, -2.277], [-3.188, 0.0, -2.277], [-4.783, 2.761, -2.277], [0.0, 0.0, -2.277], [-1.594, 2.761, -2.277], [-3.188, 5.522, -2.277], [-4.783, -2.761, -0.32], [-6.377, 0.0, -0.32], [-3.188, 0.0, -0.32], [-4.783, 2.761, -0.32], [0.0, 0.0, -0.32], [-1.594, 2.761, -0.32], [-3.188, 5.522, -0.32], [-6.377, -3.682, 0.32], [-1.594, 4.602, 0.32], [-4.783, -0.92, 0.32], [-6.377, 1.841, 0.32], [-1.594, -0.92, 0.32], [-3.188, 1.841, 0.32], [-4.783, 4.602, 0.32], [-6.377, -3.682, 2.277], [-1.594, 4.602, 2.277], [-4.783, -0.92, 2.277], [-6.377, 1.841, 2.277], [-1.594, -0.92, 2.277], [-3.188, 1.841, 2.277], [-4.783, 4.602, 2.277], [-4.783, -2.761, 2.917], [-6.377, 0.0, 2.917], [-3.188, 0.0, 2.917], [-4.783, 2.761, 2.917], [0.0, 0.0, 2.917], [-1.594, 2.761, 2.917], [-3.188, 5.522, 2.917], [-4.783, -2.763, 4.874], [-6.38, -0.003, 4.877], [-3.188, -0.002, 4.876], [-4.783, 2.763, 4.877], [-0.004, 0.001, 4.875], [-1.594, 2.761, 4.874], [-3.189, 5.522, 4.878], [-6.377, -3.68, 5.505], [-1.598, 4.599, 5.506], [-4.782, -0.923, 5.501], [-6.38, 1.841, 5.496], [-1.594, -0.921, 5.507], [-3.187, 1.841, 5.5], [-4.784, 4.605, 5.506], [-6.378, -3.68, 7.464], [-4.782, -0.925, 7.461], [-3.188, 1.84, 7.461], [-6.383, 1.84, 7.455], [-3.189, 5.522, 8.093], [-4.783, 4.608, 7.475], [-1.594, -0.923, 7.477], [-1.602, 4.595, 7.476], [-6.376, -0.003, 8.065], [-4.786, 2.759, 8.064], [-3.193, 0.002, 8.084], [-6.375, -5.512, 8.094], [-1.593, 2.748, 8.108], [-4.792, -2.76, 8.109], [-6.377, -0.01, 10.028], [-4.804, 2.758, 10.025], [0.004, 0.005, 10.047], [-3.189, 0.01, 10.052], [-4.783, -2.753, 10.064], [-1.606, 2.746, 10.069], [-6.384, 1.827, 10.645], [-3.221, 1.846, 10.698], [-4.781, -0.906, 10.704], [-1.574, 4.575, 10.676], [-4.807, 4.589, 10.692], [-1.585, -0.895, 10.693], [-6.378, -3.681, 10.865], [-3.187, 5.517, 10.133], [-2.778, 2.678, 13.146], [-4.302, -1.778, 13.151], [-7.356, 1.742, 13.142], [-1.873, -0.038, 13.128], [-6.904, -1.091, 13.124], [-5.335, 3.777, 13.152], [-3.17, 5.509, 13.272], [-4.78, 0.836, 13.379], [-6.344, -3.702, 13.497], [-1.828, 5.022, 15.326], [-2.916, -2.333, 15.335], [-3.986, 3.178, 15.398], [-5.581, -1.433, 15.406], [-3.373, 0.388, 15.347], [-0.754, -0.493, 15.409], [-6.112, 1.332, 15.373], [-1.403, 2.273, 15.416], [-4.963, -4.191, 15.432], [-5.006, 2.237, 17.54], [-6.605, -2.366, 17.543], [-1.833, -1.443, 17.526], [-4.499, -0.492, 17.536], [-6.108, -5.094, 17.555], [-2.918, 4.123, 17.531], [-7.161, 0.417, 17.526], [-2.384, 1.325, 17.563], [-3.951, -3.248, 17.555], [-6.865, -0.944, 19.665], [-2.088, -0.047, 19.696], [-5.288, 3.65, 19.711], [-2.644, 2.701, 19.693], [-4.212, -1.891, 19.718], [-7.431, 1.79, 19.7], [-4.764, 0.889, 19.711], [-6.354, -3.724, 19.705], [-3.187, 5.487, 19.704], [-3.43, 0.38, 21.841], [-5.068, -4.146, 21.876], [-1.825, 5.003, 21.808], [-6.063, 1.354, 21.85], [-1.303, 2.288, 21.864], [-2.89, -2.378, 21.943], [-3.924, 3.204, 21.857], [-5.584, -1.428, 21.809], [-0.819, -0.549, 21.851]]}, "structure_relaxed_in_r2scan": {"lattice_angstrom": [[-1.594, 8.284, 0.0], [-6.377, -5.523, 0.0], [0.242, 3.809, 38.861]], "species": ["V", "V", "Ge", "Ge", "V", "Ge", "Ge", "Ge", "Ge", "V", "V", "V", "Ge", "Ge", "Ge", "Ge", "N", "N", "N", "N", "N", "N", "N", "Ga", "Ga", "Ga", "Ga", "Ga", "Ga", "Ga", "N", "N", "N", "N", "N", "N", "N", "Ga", "Ga", "Ga", "Ga", "Ga", "Ga", "Ga", "N", "N", "N", "N", "N", "N", "N", "Ga", "Ga", "Ga", "Ga", "Ga", "Ga", "Ga", "N", "N", "N", "N", "N", "N", "N", "Ga", "Ga", "Ga", "Ga", "Ga", "Ga", "Ga", "N", "N", "N", "N", "N", "N", "N", "Ga", "Ga", "Ga", "Ga", "Ga", "Ga", "Ga", "N", "N", "N", "N", "N", "N", "N", "Ga", "Ga", "Ga", "Ga", "Ga", "Ga", "Ga", "N", "N", "N", "N", "N", "N", "N", "Ga", "Ga", "Ga", "Ga", "Ga", "Ga", "Ga", "N", "N", "N", "N", "Ga", "N", "N", "N", "Ga", "Ga", "Ga", "Ga", "Ga", "Ga", "N", "N", "N", "N", "N", "N", "Ga", "Ga", "Ga", "Ga", "Ga", "Ga", "Ga", "N", "Ge", "Ge", "Ge", "Ge", "Ge", "Ge", "V", "V", "V", "Ge", "Ge", "V", "V", "Ge", "V", "Ge", "Ge", "Ge", "Ge", "Ge", "Ge", "Ge", "Ge", "Ge", "V", "V", "V", "Ge", "Ge", "Ge", "Ge", "Ge", "Ge", "V", "V", "V", "Ge", "Ge", "Ge", "Ge", "Ge", "Ge", "V", "V", "V"], "cartesian_positions_angstrom": [[-4.183, 5.836, -14.832], [-0.982, 2.086, -14.897], [-5.214, -1.58, -14.846], [-6.389, 3.885, -14.802], [-5.958, 1.237, -14.715], [-1.578, 4.9, -14.723], [-3.569, 2.9, -14.692], [-2.084, 7.635, -14.659], [-2.968, 0.318, -14.678], [-5.094, 3.1, -12.702], [-4.84, -2.93, -12.689], [-7.562, 3.249, -12.569], [-1.007, 2.936, -12.579], [-6.183, -0.23, -12.557], [-3.658, 5.142, -12.54], [-3.562, -0.701, -12.562], [-4.786, 2.738, -10.772], [-7.95, 2.786, -10.737], [-1.572, 2.776, -10.698], [-3.175, 5.508, -10.674], [-3.169, -0.061, -10.724], [-6.344, -0.011, -10.603], [-4.772, -2.761, -10.594], [-3.182, 1.821, -10.18], [-1.555, -0.924, -10.092], [-6.356, 1.838, -10.077], [-1.587, 4.602, -10.034], [-4.798, 4.573, -10.032], [-6.353, -3.662, -10.016], [-4.763, -0.956, -9.96], [-3.181, 1.827, -8.177], [-1.577, -0.928, -8.126], [-6.371, 1.84, -8.113], [-1.589, 4.597, -8.089], [-4.771, 4.584, -8.079], [-6.379, -3.69, -8.069], [-4.768, -0.926, -8.036], [-4.764, 2.739, -7.475], [-3.162, 0.006, -7.47], [-1.605, 2.749, -7.47], [-3.184, 5.52, -7.46], [-7.962, 2.751, -7.458], [-6.374, 0.002, -7.452], [-4.774, -2.78, -7.439], [-4.778, -2.769, -5.494], [-6.375, -0.002, -5.503], [-3.176, 0.001, -5.515], [-4.774, 2.75, -5.517], [0.005, -0.007, -5.507], [-1.598, 2.757, -5.514], [-3.186, 5.522, -5.508], [-6.378, -3.686, -4.869], [-1.593, 4.598, -4.869], [-4.775, -0.922, -4.872], [-6.371, 1.838, -4.867], [-1.589, -0.923, -4.866], [-3.184, 1.836, -4.865], [-4.777, 4.593, -4.869], [-6.377, -3.682, -2.917], [-1.594, 4.602, -2.917], [-4.783, -0.92, -2.917], [-6.377, 1.841, -2.917], [-1.594, -0.92, -2.917], [-3.188, 1.841, -2.917], [-4.783, 4.602, -2.917], [-4.783, -2.761, -2.277], [-6.377, 0.0, -2.277], [-3.188, 0.0, -2.277], [-4.783, 2.761, -2.277], [0.0, 0.0, -2.277], [-1.594, 2.761, -2.277], [-3.188, 5.522, -2.277], [-4.783, -2.761, -0.32], [-6.377, 0.0, -0.32], [-3.188, 0.0, -0.32], [-4.783, 2.761, -0.32], [0.0, 0.0, -0.32], [-1.594, 2.761, -0.32], [-3.188, 5.522, -0.32], [-6.377, -3.682, 0.32], [-1.594, 4.602, 0.32], [-4.783, -0.92, 0.32], [-6.377, 1.841, 0.32], [-1.594, -0.92, 0.32], [-3.188, 1.841, 0.32], [-4.783, 4.602, 0.32], [-6.377, -3.682, 2.277], [-1.594, 4.602, 2.277], [-4.783, -0.92, 2.277], [-6.377, 1.841, 2.277], [-1.594, -0.92, 2.277], [-3.188, 1.841, 2.277], [-4.783, 4.602, 2.277], [-4.783, -2.761, 2.917], [-6.377, 0.0, 2.917], [-3.188, 0.0, 2.917], [-4.783, 2.761, 2.917], [0.0, 0.0, 2.917], [-1.594, 2.761, 2.917], [-3.188, 5.522, 2.917], [-4.787, -2.756, 4.862], [-6.384, 0.004, 4.864], [-3.195, 0.006, 4.863], [-4.788, 2.768, 4.864], [-0.01, 0.008, 4.862], [-1.601, 2.768, 4.862], [-3.196, 5.53, 4.865], [-6.383, -3.672, 5.507], [-1.605, 4.607, 5.508], [-4.788, -0.915, 5.507], [-6.386, 1.848, 5.499], [-1.603, -0.914, 5.511], [-3.193, 1.846, 5.508], [-4.79, 4.61, 5.511], [-6.388, -3.661, 7.446], [-4.793, -0.909, 7.452], [-3.198, 1.851, 7.453], [-6.396, 1.853, 7.44], [-3.2, 5.538, 8.101], [-4.794, 4.615, 7.462], [-1.611, -0.907, 7.461], [-1.614, 4.611, 7.456], [-6.391, 0.01, 8.076], [-4.8, 2.765, 8.078], [-3.206, 0.016, 8.105], [-6.39, -5.494, 8.096], [-1.601, 2.768, 8.117], [-4.801, -2.748, 8.118], [-6.394, 0.004, 10.017], [-4.824, 2.755, 10.03], [-0.016, 0.034, 10.024], [-3.209, 0.034, 10.062], [-4.788, -2.735, 10.052], [-1.614, 2.773, 10.051], [-6.43, 1.839, 10.653], [-3.215, 1.879, 10.714], [-4.801, -0.899, 10.734], [-1.602, 4.601, 10.71], [-4.809, 4.596, 10.677], [-1.597, -0.869, 10.706], [-6.386, -3.654, 10.898], [-3.205, 5.547, 10.087], [-2.898, 2.692, 13.144], [-4.208, -1.773, 13.179], [-7.311, 1.459, 13.096], [-1.73, -0.061, 13.127], [-6.854, -1.183, 13.059], [-5.375, 3.959, 13.117], [-3.146, 5.456, 13.268], [-4.824, 0.663, 13.434], [-6.281, -3.63, 13.493], [-1.809, 4.987, 15.34], [-2.876, -2.358, 15.398], [-3.985, 3.147, 15.431], [-5.54, -1.41, 15.406], [-3.324, 0.367, 15.372], [-0.715, -0.504, 15.422], [-6.082, 1.38, 15.404], [-1.371, 2.259, 15.411], [-4.972, -4.225, 15.464], [-5.007, 2.223, 17.6], [-6.606, -2.372, 17.566], [-1.815, -1.45, 17.57], [-4.46, -0.5, 17.563], [-6.073, -5.106, 17.595], [-2.88, 4.098, 17.567], [-7.149, 0.408, 17.57], [-2.358, 1.315, 17.601], [-3.914, -3.28, 17.612], [-6.849, -0.974, 19.716], [-2.088, -0.073, 19.765], [-5.272, 3.62, 19.776], [-2.616, 2.695, 19.748], [-4.191, -1.887, 19.757], [-7.423, 1.793, 19.749], [-4.726, 0.849, 19.771], [-6.335, -3.727, 19.752], [-3.168, 5.472, 19.752], [-3.401, 0.389, 21.941], [-5.033, -4.19, 21.94], [-1.815, 4.972, 21.864], [-6.074, 1.325, 21.896], [-1.273, 2.29, 21.928], [-2.887, -2.382, 21.98], [-3.905, 3.173, 21.952], [-5.553, -1.444, 21.882], [-0.776, -0.562, 21.966]]}}], "run_times": ["structure search with the learned potential PET-MAD, 2 runs (187 to 195 atoms): 743 to 751 s each on 16 vCPUs (AMD EPYC).", "r²SCAN relaxation in our DFT code, 2 runs (187 to 195 atoms): 261 to 527 s each on 16 vCPUs (AMD EPYC).", "r²SCAN single point in our DFT code (195 atoms): 985 s on 60 vCPUs (AMD EPYC).", "r²SCAN single point in our DFT code (187 atoms): 259 s on 16 vCPUs (AMD EPYC)."]}